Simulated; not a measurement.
{"formula": "NdRh3Si2", "space_group": "Imma", "property": "surface energy and work function", "of": {"face": "(1 0 1)", "termination": "half a plane of Rh, with 2 Si at 0.87 Å beneath it as cut"}, "method": {"name": "r²SCAN on a slab", "program": "our DFT code", "known_error": "In our r²SCAN tests, work functions were 0.2 eV too low on average and up to 0.7 (37 faces of 16 crystals), and five elements' mean surface energies within 21% of measurement; compounds' are untested."}, "notes": ["The surface stress is rough: in our test on one face of a metal, it went from 0.8 to 1.9 N/m with the mesh and the thickness.", "The cut leaves half of one plane on each side, and a face that ends in a whole plane can have very different values.", "The cut breaks 18.2 Nd–Rh (3.14 to 3.55 Å), 13.6 Rh–Si (2.43 to 2.46 Å), 9.1 Nd–Si (3.19 Å), 9.1 Rh–Rh (2.81 to 2.83 Å) and 2.3 Nd–Nd (3.60 Å) bonds per nm², for the two new faces together.", "The slab is bare and stoichiometric. A learned potential (PET-OMat) chose its cut and starting positions, from which r²SCAN relaxed it. A reconstruction may have been missed, and no other thickness was tried.", "The remaining notes are on the crystal's structure and ground state.", "Nd is calculated as trivalent, with its 4f electrons held in the core, so their moment and levels are left out. Its PAW file is pslibrary's, regenerated with an added f projector that was set by agreement with VASP."], "caution": "The crystal's structure or ground state is in some doubt; see the notes after the results.", "structure": {"cell": {"a": 7.145, "b": 9.707, "c": 5.584}, "sites": [["Nd", "4e", 0, 0.25, 0.712], ["Rh", "4c", 0.25, 0.25, 0.25], ["Rh", "8f", 0.2834, 0, 0], ["Si", "8h", 0, 0.0778, 0.1979]], "relaxed_in": "r²SCAN", "starting_structure": "a calculated one from the Materials Project", "slab": {"atoms": 72, "thickness_A": 13.2, "surface_cell": {"a": 9.07, "b": 9.71, "gamma": 90.0}}}, "values": {"surface_energy_J_per_m2": 1.82, "work_function_eV": 4.34, "tensile_surface_stress_averaged_over_directions_N_per_m": 1.8, "outer_atoms_move_out_from_slab_middle_A": {"Rh": -0.29}}, "ground_state": {"method": "r²SCAN", "program": "our DFT code", "energy_above_hull_meV_per_atom": 0, "magnetic_order_without_4f_moments": "none"}, "notes_on_the_results": {"notes": ["Another cut of this face gives 1.82 J/m², as the mean of its two sides.", "The remaining notes are on the crystal's structure and ground state.", "Learned potentials relaxed some other structures of this formula and put them higher, and DFT didn't calculate them, so one may still be lower."]}, "run_times": {"this_property": ["The learned potential PET-OMat, first guess at the structure, which DFT may not use (12 atoms): 13 s on 4 vCPUs (AMD EPYC).", "The learned potential PET-OMat, screening and relaxations of candidate slabs, 3 runs (at most 112 atoms): from 45 s (1 face) to 3.0 min (12 faces) on 16 vCPUs, summing to 4.9 min.", "Our DFT code, r²SCAN relaxation in a fixed cell, 5 runs (cell with vacuum): from 53 s (36 atoms, 42 k-points, 6 steps) to 95 s (72 atoms, 16 k-points, 5 steps) on 16 vCPUs, summing to 5.9 min.", "Our DFT code, r²SCAN single point, 10 runs: from 26 s (24 atoms, 540 k-points) to 2.6 min (72 atoms, 36 k-points, cell with vacuum) on 16 vCPUs, summing to 11 min.", "Together these used 5.9 vCPU-hours.", "These runs were for 5 cuts of its faces together."]}}